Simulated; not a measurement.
{"formula": "MgWO4", "space_group": "P2/c", "property": "relaxed structure and ground state", "method": {"name": "r²SCAN", "program": "ABINIT 10.8.3", "in_general": "The crystal is relaxed with density functional theory in ABINIT, a plane-wave PAW code, using r²SCAN, a meta-GGA functional, with spin. DFT starts from a learned potential's guess (PET-MAD or PET-OMat) where that lies near the starting structure, and from the starting structure too where the guess goes far. A few collinear magnetic orders are tried wherever a moment survives, and the relaxation keeps the starting symmetry unless such an order lowers it. All this is at 0 K, for perfectly ordered crystals, without zero-point energy, spin–orbit coupling, a Hubbard U or long-range dispersion forces. ABINIT's PAW files are the JTH set, which was made with PBE.", "caveats": ["With this program's PAW files, the formation energies of some oxides, nitrides and fluorides lay 0.04 to 0.07 eV per atom from another program's in tests."]}, "values": {"volume_Å3_per_atom": 10.97, "density_g_per_cm3": 6.87, "formation_energy_eV_per_atom": -2.637, "band_gap_eV": 3.78, "least_direct_gap_eV": 3.86, "magnetic_order": "none"}, "structure": {"cell": {"a": 4.69, "b": 5.692, "c": 4.93, "beta": 90.52}, "sites": [["Mg", "2e", 0, 0.1711, 0.25], ["W", "2f", 0.5, 0.6825, 0.25], ["O", "4g", 0.243, 0.1227, 0.5996], ["O", "4g", 0.2841, 0.3925, 0.0633]], "relaxed_in": "r²SCAN", "starting_structure": "a measured one from the Crystallography Open Database", "before_relaxation": {"space_group": "P2/c", "cell": {"a": 4.695, "b": 5.683, "c": 4.937, "beta": 90.93}, "sites": [["Mg", "2e", 0, 0.175, 0.25], ["W", "2f", 0.5, 0.6818, 0.25], ["O", "4g", 0.245, 0.123, 0.599], ["O", "4g", 0.28, 0.394, 0.065]]}}, "measured": ["Measured at an unlisted temperature: a = 4.695 Å, b = 5.683 Å, c = 4.937 Å and β = 90.93° (Zeitschrift für Kristallographie 207, 193, 1993; COD 9013903). The relaxed volume is 0.1% smaller. In the measured cell, the relaxed fractional coordinates put every atom within 0.03 Å of its measured place."], "notes_on_the_results": {"notes": ["Relaxed MgWO₄: space group P2/c, 12 atoms in the primitive cell, 10.97 Å³ per atom, 6.87 g/cm³", "Neighbours: Mg has 6 O (2 at 2.06, 2 at 2.08 and 2 at 2.16 Å) [MgO₆ octahedron, angles 78 to 104°]. W has 6 O (2 at 1.79, 2 at 1.90 and 2 at 2.14 Å) [WO₆ octahedron, uneven bonds, angles 74 to 104°]. O1 has 1 W at 1.79 Å and 2 Mg at 2.08 and 2.16 Å. O2 has 2 W at 1.90 and 2.14 Å and 1 Mg at 2.06 Å. The shortest Mg–Mg distance is 3.14 Å, W–W 3.22 Å and Mg–W 3.49 Å.", "Formation energy: −2.637 eV per atom, from hcp Mg (space group P6_3/mmc), bcc W (space group Im-3m) and O₂ molecules.", "Magnetism: no moments survive from a start with parallel spins.", "Band gap (r²SCAN): 3.78 eV, indirect, from the zone-boundary point k = (0.5, 0, 0) to the zone-boundary point k = (0, 0.5, 0). The least direct gap is 3.86 eV, at the zone-boundary point k = (0, 0.5, 0). Here k is in the reciprocal axes of the conventional cell."]}, "run_times": {"this_calculation": ["ABINIT, r²SCAN single point, 2 runs (12 atoms): 90 s (36 k-points, spin-polarised, light settings) and 3.2 min (144 k-points) on 16 vCPUs (AMD EPYC).", "The learned potential PET-OMat, finite-difference Hessian to precondition DFT's relaxation (12 atoms): 10 s on 4 vCPUs (AMD EPYC).", "ABINIT, r²SCAN relaxation (12 atoms, 36 k-points, 2 steps): 95 s on 16 vCPUs (AMD EPYC).", "ABINIT, r²SCAN single point with band energies (12 atoms, 72 k-points, bands at 188 k-points): 2.5 min on 16 vCPUs (AMD EPYC).", "Together these used 2.4 vCPU-hours."]}}